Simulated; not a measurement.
{"formula": "InAl2Sb3", "space_group": "Cc", "property": "surface energy and band edges", "of": {"face": "(1 1 0)", "terminations": ["half a plane of Sb, with In at 0.27 Å and Sb at 1.16 Å beneath it as cut", "half a plane of Sb, with In at 0.82 Å beneath it as cut"]}, "method": {"name": "r²SCAN+rVV10 on a slab", "program": "dft"}, "notes": ["The cut leaves half of one plane on each side, and a face that ends in a whole plane can have very different values.", "The cut breaks 5.2 In–Sb (2.80 to 2.82 Å) and 3.4 Al–Sb (2.66 to 2.68 Å) bonds per nm², for the two new faces together.", "The slab's two sides differ, so its energy and stress are their means, and any pair of numbers is in the order of the terminations.", "The slab is bare and stoichiometric. A learned potential (PET-OMat) chose its cut.", "The values leave out spin–orbit coupling.", "The remaining notes are on the crystal's structure and ground state.", "The gap in r²SCAN+rVV10 is typically 20 to 30% too narrow, by our tests.", "With spin–orbit coupling a gap in r²SCAN+rVV10 is usually too narrow, so it needn't be nearer the real one than the gap without."], "caution": "Some of these results are doubtful; see the notes after them.", "structure": {"cell": {"a": 7.675, "b": 13.308, "c": 7.675, "beta": 109.31}, "sites": [["In", "4a", 0, 0.0856, 0], ["Al", "4a", 0.0003, 0.253, 0.5006], ["Al", "4a", 0.0006, 0.4171, 1.0001], ["Sb", "4a", 0.1111, 0.4177, 0.3686], ["Sb", "4a", 0.1311, 0.2583, 0.8701], ["Sb", "4a", 0.1344, 0.0909, 0.3869]], "relaxed_in": "r²SCAN+rVV10", "starting_structure": "a calculated one from the Alexandria database", "slab": {"atoms": 72, "thickness_A": 19.1, "surface_cell": {"a": 7.68, "b": 15.35, "gamma": 80.5}}}, "values": {"mean_surface_energy_J_per_m2": null, "ionisation_energy_eV": null, "electron_affinity_eV": null}, "ground_state": {"method": "r²SCAN+rVV10", "program": "dft", "energy_above_hull_meV_per_atom": 1, "magnetic_order": "none"}, "notes_on_the_results": {"notes": ["As cut, the slab has an electric field inside, from a polar cut or from charge that passes between its sides, and it wasn't relaxed. Another termination of this face needn't have one. Such a field tilts a slab's levels, and makes its energy depend on its thickness. So its figures are unreliable, and none is given as a value."], "on_the_method": {"known_error": "None applies, since it gives no value."}}, "run_times": {"this_property": ["The learned potential PET-OMat, first guess at the structure, which DFT may not use (12 atoms): 7 s on 4 vCPUs (AMD EPYC).", "The learned potential PET-OMat, screening and relaxations of candidate slabs, 5 runs (at most 128 atoms): from 61 s (1 face) to 5.6 min (15 faces) on 16 vCPUs, summing to 10 min.", "r²SCAN+rVV10 relaxation in a fixed cell, 6 runs (cell with vacuum): from 32 s (24 atoms, 9 k-points, 4 steps) to 7.3 min (120 atoms, 6 k-points, 8 steps) on 16 vCPUs (AMD EPYC), summing to 16 min.", "r²SCAN+rVV10 single point, 32 runs: from 14 s (24 atoms, 24 k-points) to 10 min (120 atoms, 24 k-points, cell with vacuum) on 16 vCPUs, summing to 57 min.", "r²SCAN+rVV10 single point, 6 runs: from 15 s (12 atoms, 36 k-points) to 29 s (24 atoms, 4 k-points, cell with vacuum) on 4 vCPUs (AMD EPYC), summing to 1.9 min.", "r²SCAN+rVV10 single point with band energies, 3 runs (cell with vacuum): from 50 s (36 atoms, 9 k-points, bands at 20 k-points) to 7.3 min (120 atoms, 6 k-points, bands at 14 k-points) on 16 vCPUs (AMD EPYC), summing to 10 min.", "r²SCAN+rVV10 single point with band energies, 2 runs (12 atoms, bands at 1 k-point): 12 s (3×3×3 k-mesh) and 16 s (36 k-points) on 4 vCPUs (AMD EPYC).", "HSE06 single point with band energies (12 atoms, 36 k-points, bands at 2 k-points): 33 s on 16 vCPUs (AMD EPYC).", "HSE06 single point, 2 runs (cell with vacuum): 5.0 min (24 atoms, 4 k-points) and 26 min (36 atoms, 6 k-points) on 16 vCPUs (AMD EPYC).", "HSE06 single point (72 atoms, 4 k-points, cell with vacuum): 38 min on 32 vCPUs (AMD EPYC).", "Together these used 54 vCPU-hours.", "These runs were for 8 cuts of its faces together."]}}